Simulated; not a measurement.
{"formula": "Sr2MgWO6", "space_group": "I4/m", "property": "surface energy and band edges", "of": {"face": "(1 0 1)", "termination": "half a plane of Mg, with O at 1.02 Å beneath it as cut"}, "method": {"name": "r²SCAN on a slab, with HSE06 for the band edges that are marked so", "program": "dft", "known_error": "In our tests on ten faces, ionisation energies were on average 0.4 eV off in HSE06 and 0.8 in r²SCAN, and up to 1.1 and 1.7 too low (MgO), and seven faces' affinities 0.3 and 0.4 eV off on average, and up to 0.9 and 1.2; the surface energy is untested."}, "notes": ["The cut leaves half of one plane on each side, and a face that ends in a whole plane can have very different values.", "The cut breaks 22.2 Sr–O (2.61 to 3.01 Å) and 11.1 Mg–O (2.06 Å) bonds per nm², for the two new faces together.", "The slab is bare and stoichiometric. A learned potential (PET-OMat) chose its cut and starting positions, from which r²SCAN relaxed it, with its middle held. A reconstruction may have been missed.", "The values leave out spin–orbit coupling.", "The remaining notes are on the crystal's structure and ground state.", "In a wide-gap oxide of Ti, V, Nb, Ta, Mo or W, the gap in r²SCAN is typically 0 to 15% below the measured edge of absorption, by our tests."], "caution": "Some of these results are doubtful; see the notes after them.", "values": {"surface_energy_J_per_m2": 1.38, "ionisation_energy_eV": 4.6, "electron_affinity_eV": 1.15, "ionisation_energy_hse06_eV": 5.29, "electron_affinity_hse06_eV": 0.8, "gap_at_face_eV": 3.45, "tensile_surface_stress_averaged_over_directions_N_per_m": -1.3, "outer_atoms_move_out_from_slab_middle_A": {"Mg": -0.46}}, "structure": {"cell": {"a": 5.57, "c": 7.971}, "sites": [["Sr", "4d", 0, 0.5, 0.25], ["Mg", "2a", 0, 0, 0], ["W", "2b", 0, 0, 0.5], ["O", "4e", 0, 0, 0.259], ["O", "8h", 0.2238, 0.2946, 0]], "relaxed_in": "r²SCAN", "starting_structure": "a calculated one from the Materials Project", "slab": {"atoms": 100, "thickness_A": 22.8, "surface_cell": {"a": 5.6, "b": 9.67, "gamma": 90.4}}}, "ground_state": {"method": "r²SCAN", "program": "dft", "energy_above_hull_meV_per_atom": 0, "magnetic_order": "none"}, "notes_on_the_results": {"notes": ["The surface stress isn't converged with thickness: a thinner slab gives -1.5 N/m."]}, "run_times": {"this_property": ["The learned potential PET-OMat, first guess at the structure, which DFT may not use (10 atoms): 9 s on 4 vCPUs (Intel Xeon).", "The learned potential PET-OMat, screening and relaxations of candidate slabs, 3 runs (at most 128 atoms): from 61 s (1 face) to 12 min (12 faces) on 16 vCPUs, summing to 16 min.", "r²SCAN relaxation in a fixed cell, 8 runs (cell with vacuum): from 12 s (30 atoms, 9 k-points, 6 steps) to 59 s (100 atoms, 6 k-points, 8 steps) on 16 vCPUs (AMD EPYC), summing to 3.5 min.", "r²SCAN single point, 9 runs: from 5 s (20 atoms, 72 k-points) to 62 s (100 atoms, 12 k-points, cell with vacuum) on 16 vCPUs (AMD EPYC), summing to 3.7 min.", "r²SCAN single point, 7 runs: from 5 s (10 atoms, 108 k-points) to 39 s (30 atoms, 16 k-points, cell with vacuum) on 4 vCPUs (AMD EPYC), summing to 2.6 min.", "r²SCAN single point with band energies, 4 runs (cell with vacuum): from 36 s (50 atoms, 16 k-points, bands at 20 k-points) to 1.9 min (100 atoms, 12 k-points, bands at 22 k-points) on 16 vCPUs (AMD EPYC), summing to 5.1 min.", "r²SCAN single point with band energies (10 atoms, 4×4×4 k-mesh, bands at 1 k-point): 7 s on 4 vCPUs (AMD EPYC).", "HSE06 single point with band energies (10 atoms, 4×4×4 k-mesh, bands at 5 k-points): 10 s on 16 vCPUs (AMD EPYC 9R45).", "HSE06 single point, 4 runs (cell with vacuum): from 1.9 min (30 atoms, 9 k-points) to 28 min (60 atoms, 6 k-points) on 16 vCPUs (AMD EPYC), summing to 39 min.", "Together these used 18 vCPU-hours.", "These runs were for 4 cuts of its faces together."]}}